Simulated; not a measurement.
{"formula": "Sr2Ru3O10", "space_group": "P-1", "property": "magnetic ordering temperature, exchange couplings and magnons", "method": {"name": "r²SCAN linear response, with a classical Monte Carlo", "program": "The DFT code and UppASD 6.0.2", "known_error": "On insulators it came within a fifth of the measured ordering temperature for 10 of 16 in our first test, but within a quarter for only 3 of 11 in a second, where it gave 0.5 to 5 times the measured one."}, "notes": ["These values belong to the calculated collinear order, which may well not be the real one, and another order would have others.", "The spins are turned slightly, with all the electrons free to relax, and the energy is mapped on E = −Σ J e·e over pairs of unit vectors, so a positive J favours parallel spins.", "The response is on a k-mesh of 84 points, with 312 empty bands and a smearing of 0.05 eV.", "The model leaves out anisotropy, which can hold a collinear order against a small gain.", "The Curie–Weiss temperature is much rougher than an ordering temperature, and can have the wrong sign where couplings compete.", "A coupling's neighbours are the number of such pairs that an atom of its first site has, on average.", "An element's sites are numbered as they come in the structure.", "The remaining notes are on the crystal's structure and ground state.", "r²SCAN can choose the wrong magnetic order, or give one to a crystal that really has none."], "caution": "Some of these results are doubtful; see the notes after them.", "structure": {"cell": {"a": 5.69, "b": 7.698, "c": 9.467, "alpha": 69.17, "beta": 73.08, "gamma": 89.65}, "sites": [["Sr", "2i", 0.1117, 0.7286, 0.2799], ["Sr", "2i", 0.2124, 0.3031, 0.0789], ["Ru", "2i", 0.2641, 0.0022, 0.4993], ["Ru", "2i", 0.3165, 0.9743, 0.8676], ["Ru", "2i", 0.4098, 0.5181, 0.6687], ["O", "1a", 0, 0, 0], ["O", "1d", 0.5, 0, 0], ["O", "2i", 0.0139, 0.1659, 0.4668], ["O", "2i", 0.1217, 0.5369, 0.7961], ["O", "2i", 0.1485, 0.9702, 0.721], ["O", "2i", 0.2798, 0.721, 0.9685], ["O", "2i", 0.2841, 0.5067, 0.5036], ["O", "2i", 0.36, 0.0271, 0.2772], ["O", "2i", 0.3601, 0.2571, 0.7726], ["O", "2i", 0.3705, 0.4599, 0.2363], ["O", "2i", 0.4774, 0.8, 0.5481]], "relaxed_in": "r²SCAN", "starting_structure": "a calculated one from the Alexandria database"}, "values": {"neel_temperature_K": null, "mean_field_temperature_K": null, "curie_weiss_temperature_K": -759, "model_keeps_the_order": false, "magnon_bandwidth_meV": null, "mean_spins_with_what_they_induce_μB": {"Ru1": 1.96, "Ru2": 2.31, "Ru3": 1.58}, "chief_couplings": [{"pair": "Ru1–Ru1", "distance_Å": 2.69, "neighbours": 1, "spins": "opposed", "J_meV": -59.5}, {"pair": "Ru1–Ru1", "distance_Å": 3.0, "neighbours": 1, "spins": "opposed", "J_meV": -54.2}, {"pair": "Ru3–Ru3", "distance_Å": 3.17, "neighbours": 1, "spins": "opposed", "J_meV": -35.4}, {"pair": "Ru1–Ru2", "distance_Å": 3.52, "neighbours": 1, "spins": "opposed", "J_meV": -39.2}, {"pair": "Ru1–Ru2", "distance_Å": 3.54, "neighbours": 1, "spins": "parallel", "J_meV": -26.5}, {"pair": "Ru1–Ru3", "distance_Å": 3.69, "neighbours": 1, "spins": "parallel", "J_meV": -6.5}, {"pair": "Ru2–Ru2", "distance_Å": 3.82, "neighbours": 1, "spins": "opposed", "J_meV": -57.7}, {"pair": "Ru2–Ru2", "distance_Å": 3.85, "neighbours": 1, "spins": "opposed", "J_meV": -62.9}, {"pair": "Ru2–Ru3", "distance_Å": 3.9, "neighbours": 1, "spins": "opposed", "J_meV": -34.1}, {"pair": "Ru2–Ru3", "distance_Å": 5.34, "neighbours": 1, "spins": "parallel", "J_meV": -15.2}]}, "ground_state": {"method": "r²SCAN", "program": "dft", "energy_above_hull_meV_per_atom": 47, "magnetic_order": "antiferromagnetic"}, "notes_on_the_results": {"notes": ["In this calculation it is an insulator. That is judged on a k-mesh, between whose points so narrow a gap may close. The moments on O6 (0.31 μB), O8 (0.15 μB), O4 (0.16 μB) and O10 (0.12 μB) count as induced, and not as spins.", "All of one atom's couplings add up to: Ru1 +137, Ru2 +143, Ru3 +55.1 meV. In such a sum each counts as positive where it favours this order. The model fades them out between 7 and 14 Å, and each sum is of the faded ones, though the chief couplings are given whole. In the model, parallel spins lie 147 meV per spin above this order, with the structure held.", "Cooled in UppASD, the model ends in a spiral or canted state, 0.43 meV per spin below this order. That gain is 0.8% of the cooled state's energy. In that state the Ru1–Ru1 pairs at 2.69 Å that are opposed in this order have a mean cosine of −0.64, and the Ru1–Ru2 pairs at 3.54 Å that are parallel in this order have a mean cosine of −0.03.", "In a classical Monte Carlo (UppASD) the cooled state orders at 127 K, against 533 K in mean field. Since that state isn't the collinear order that was calculated, neither of its temperatures is given as a value. Couplings from small turns may not hold so far from the calculated order, so they suggest only that turning some spins would lower it.", "With the same couplings, quantum spins that all had one S would have mean-field and Curie–Weiss temperatures (S + 1)/S times as large as these classical ones. But the model's moments differ in size, and if the real spins do too, no such factor holds.", "The remaining notes are on the crystal's structure and ground state.", "The crystal's relaxation began in space group C2/m with 30 atoms in the primitive cell, and didn't keep that symmetry.", "Without a U, the gap in r²SCAN of a compound with moments on an open d shell can be several times too narrow.", "The ground state leaves out spin–orbit coupling, which is strong on Ru, and can change or remove the moments, and with them the order and any gap."]}, "run_times": {"this_property": ["r²SCAN single point (30 atoms, 48 k-points, spin-polarised, light settings): 36 s on 16 vCPUs (AMD EPYC).", "r²SCAN single point with exchange couplings (30 atoms, 84 k-points, spin-polarised): 40 min on 16 vCPUs (AMD EPYC).", "UppASD, classical Heisenberg Monte Carlo temperature scan with the model's ground state (6 spins and 559 couplings per cell, supercells of some thousands of spins): 56 s on 16 vCPUs (AMD EPYC).", "Together these used 11 vCPU-hours."]}}